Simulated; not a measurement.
{"fragment": "RhCp(CO)2", "formula": "RhC7H5O2", "covered_by": "(Cp)*, 3 in the cell, or 1.7 a nm²", "abbreviations": {"Cp": "cyclopentadienyl, C5H5"}, "face": "Rh(211)", "about": "Part of a network of reactions for the thermal atomic layer deposition of Rh on itself. The slab was cut from the crystal at rev-vdW-DF2's lattice (a = 3.811 Å), and is 8.4 Å thick, with its lowest 50% of atoms held. It has (111) terraces three atoms wide, between (100) steps. In rev-vdW-DF2's tests of this slab with Cl, CO and an adatom, a finer k-mesh than the energies' moved an energy of adsorption by up to 0.02 eV (1.3%), a wider cell (where the site was the same) by 0.006 eV (0.4%), and more held layers by 0.03 eV (1.7%), where the percentages are of those energies' mean size. The clean slab has no moment in rev-vdW-DF2, but r²SCAN+rVV10 has a magnetic state that is 2 meV an atom lower, which isn't used.", "method": "Plane-wave PAW DFT in our DFT code. rev-vdW-DF2 made the structures and vibrations, from starts that learned potentials proposed, and r²SCAN+rVV10, optB88-vdW and RPBE are single points on those structures. optB88-vdW is close kin to rev-vdW-DF2, so their agreement shows little. RPBE has no dispersion, so it binds large fragments too weakly, to the slab and to each other. A star marks what is adsorbed. Energies are electronic, with no zero-point energy unless they say so. PET-MAD ran with D3 dispersion. The slab is Rh120, with its lowest 60 atoms held, in a cell of 1.78 nm² by 25 Å, with a dipole correction. Its k-mesh is 2×2 shifted for structures and 2×2 shifted for energies, which are extrapolated from a Gaussian smearing of 0.2 eV. Each energy had a search for lower electronic states. rev-vdW-DF2's also tested for a magnet, and the other methods have spin only where it found one. In a bond or a structure the slab's atoms are marked (s) and the layer's (l), and z is from the slab's highest atom under the layer alone. Atoms count as bonded within 1.22 times the sum of their covalent radii plus 0.1 Å, and hollows of different stacking aren't told apart. Wavenumbers are with the slab held still, so by the reduced mass the stretch of a bond to one of its atoms is too low, by up to about half where that atom is much the lighter. The layer is held still too, so the stretch of a heavy atom's bond to one of its light atoms can be several times too low. The layer's copies are spectators, and whatever the equation names is added to them. Every structure has that same count, which stay whole on the slab but are arranged anew, and its energy is taken against the layer alone, as its own search arranged it, which needn't be the lowest way. What is added can squeeze the spectators into the rest of a small cell, which can cost more than on a wide face at this coverage. Only a metal atom that is added, bare or in a complex, may bond to spectators, and not if one of its ligands is their like. Any other bond to one counts as another species, and so as another step. Whether such a layer would form, or last at a process's temperature, isn't tested here.", "the_layer_alone_in_rev-vdW-DF2": {"copies_by_their_bonds": {"C to 1 Rh (×5)": 3}}, "known_errors": ["Against 9 binding energies of H, O and small molecules on Ru, Rh and Ir, derived from measurements, the mean absolute error was 0.33 eV (29% of the mean size) in rev-vdW-DF2, 0.49 (43%) in r²SCAN+rVV10, 0.33 (29%) in optB88-vdW and 0.29 (25%) in RPBE. In rev-vdW-DF2, all of them were too strong. RPBE's error is mostly that of NH₃ and two alkanes, which it binds too weakly or not at all. In rev-vdW-DF2, 7 differences between them of over 0.2 eV (0.61 on average) were 25% off, and 100% had the right sign. So rev-vdW-DF2 missed our pass mark (0.2 eV and 25%, with differences under 50% off and 85% right in sign). Trends between faces are barely tested. No measured case had a halogen, a precursor or a large ligand, or was on Mo or a compound.", "In all 26 whole reactions that were checked against tabulated enthalpies (of metal halides, carbonyls and RuO₄), all four methods put the way from the gaseous precursor to the film too far uphill, by a mean 1.6 to 1.9 eV a molecule (47% to 57% of the mean size). Their spread doesn't show this error, and how it's shared among the steps is unknown.", "That check is of clean faces. Among spectators only two values were checked, water's binding among O on Ru and CO's barrier to burning among O on Rh (with 0.44 of a layer, against the measured 0.5), and the mean absolute error was 0.18 eV (20% of the mean size) in rev-vdW-DF2, 0.33 (37%) in r²SCAN+rVV10, 0.18 (21%) in optB88-vdW and 0.27 (30%) in RPBE. These are too few for a pass.", "A lower arrangement may exist. A fragment that is no step's reactant has seldom had such a start.", "Of 161 random states and tops on covered faces, a search twice as long from another seed found one lower by over 0.1 eV for 29 (18%), by 1.12 eV at most, and only a higher one for 25. It found one for 1 of the 2 that had none.", "In 14 random cases with no spin in the narrower cells, VASP's r²SCAN+rVV10 gave the saddles' heights over their two ends within 0.008 eV of this program's on average (1.0% of their mean size), and 0.04 eV at worst."], "search": "The learned potential PET-MAD relaxed 56 starts, and then 48 changes to the lowest. The starts brought the free molecule down onto the layer or into a hole in it, or took its poses from the clean face, so a lower form may lie behind a barrier. One more had DFT's state on the clean face, held while the spectators settled. Some were set aside, as it broke up (4 starts). Another learned potential relaxed the lowest again. DFT relaxed 4 of the proposed structures.", "reaction": "RhCp(CO)2(g) → RhCp(CO)2*", "its_energy_eV": {"covered": {"rev-vdW-DF2": -4.17, "r²SCAN+rVV10": -4.79, "optB88-vdW": -4.0, "RPBE": -1.28, "range": "3.51 eV, 99% of their mean size (0.79 eV without RPBE)", "signs": "agree"}, "clean": {"rev-vdW-DF2": -4.8, "r²SCAN+rVV10": -5.38, "optB88-vdW": -4.64, "RPBE": -2.58}}, "rise_from_the_clean_face_eV": {"rev-vdW-DF2": 0.63, "r²SCAN+rVV10": 0.59, "optB88-vdW": 0.64, "RPBE": 1.3, "range": "0.71 eV, 90% of their mean size (0.05 eV without RPBE)", "signs": "agree"}, "entrance": "PET-MAD pressed the molecule through the layer onto the slab and lifted it off in several ways, and DFT relaxed only the highest point of the lowest one or two, with the height of its centre held and springs that keep its bonds from stretching far, which can raise it. A point whose layer then moved by over 0.8 Å is passed over, so the easiest way in may be lower. It lay 4.5 Å from the slab, and at -0.21 eV against the free molecule in rev-vdW-DF2. So no clear barrier over the gas was seen, but the potential may hide one further in.", "in_rev-vdW-DF2": {"bonded": "Rh to 5 Rh; C to 1 Rh (×7)", "bonded_on_the_clean_face": "Rh to 5 Rh; C to 1 Rh (×7)", "bonds_to_the_slab_Å": {"Rh1–Rh(s)": [2.62, 2.69, 2.7, 2.72, 2.73], "C2–Rh(s)": [2.2], "C4–Rh(s)": [2.15], "C6–Rh(s)": [2.21], "C8–Rh(s)": [2.19], "C10–Rh(s)": [2.17], "C12–Rh(s)": [2.0], "C14–Rh(s)": [1.99]}, "own_bonds_Å": {"Rh1–C2": 2.38, "Rh1–H3": 1.9, "C2–H3": 1.15, "C2–C4": 1.49, "C4–C6": 1.43, "C6–C8": 1.46, "C2–C10": 1.49, "C8–C10": 1.43, "Rh1–C12": 1.98, "C12–O13": 1.19, "Rh1–C14": 2.0, "C14–O15": 1.19}, "bader_charge_e": -0.7, "bader_charges_e": {"Rh1": 0.25, "C2": -0.14, "C4": -0.09, "C6": -0.09, "C8": -0.09, "C10": -0.08, "C12": 0.79, "O13": -1.13, "C14": 0.78, "O15": -1.11}, "work_function_eV": {"the_layer_alone": 4.18, "with_it": 4.27}, "wavenumbers_cm-1": "53 81 91 116 137 146 165 204 217 219 307 326 357 365 368 380 395 418 493 559 577 739 752 754 772 822 866 887 913 982 1003 1035 1148 1159 1226 1305 1330 1358 1727 1749 2401 3075 3080 3101 3121", "to_the_nearest_spectators_Å": ["H11–H(l) 2.09", "O15–H(l) 2.35", "C12–C(l) 2.84"], "structure_Å": "Rh1 0.00 0.00 0.83; C2 2.23 0.45 1.54; H3 1.31 0.24 2.19; C4 3.34 -0.52 1.80; H5 3.14 -1.54 2.12; C6 4.53 0.22 2.11; H7 5.40 -0.18 2.62; C8 4.21 1.65 2.10; H9 4.82 2.40 2.60; C10 2.82 1.79 1.78; H11 2.18 2.62 2.09; C12 -1.00 1.60 1.45; O13 -0.82 2.42 2.29; C14 -0.83 -1.59 1.71; O15 -0.75 -2.10 2.78; Rh(s) 0.24 -1.30 -1.52; Rh(s) -0.31 1.39 -1.49; Rh(s) 2.10 0.47 -0.66; Rh(s) -2.47 1.01 0.24; Rh(s) -1.89 -1.77 0.04; Rh(s) 4.50 -0.44 -0.01; Rh(s) 3.96 2.24 0.00; H(l) 3.11 4.44 2.51; H(l) -2.21 -3.90 2.42; C(l) -3.41 0.21 2.05"}, "doubts": ["Some of these results are doubtful; see the notes after them."], "notes_on_the_results": {"doubts": ["RhCp(CO)2* has a ring that lies on the surface, and holds its Rh by only one carbon, so it's well on the way to splitting.", "RhCp(CO)2* on the clean face is 0.55 eV higher in rev-vdW-DF2 in the lowest pose found with no bond past the usual limit.", "On PET-MAD 20 of 112 starts of RhCp(CO)2* on the clean face broke up, so it may split as it lands. Its state is only the lowest that stayed whole."]}, "run_times": ["a search for a fragment's layers with the learned potential PET-MAD (220 atoms): 8,551 s on 16 vCPUs (AMD EPYC).", "anneals by molecular dynamics, and relaxations with a learned potential, and not DFT (150 atoms): 144 s on one shared H100.", "relaxations with a learned potential, and not DFT, 2 runs (150 to 165 atoms): 2 to 3 s each on one shared H100.", "rev-vdW-DF2 relaxation of a slab in our DFT code, 9 runs (150 to 165 atoms): 359 to 1,785 s each on 16 vCPUs (AMD EPYC, Intel Xeon).", "rev-vdW-DF2 single point on a slab in our DFT code, with a search for lower electronic states, 8 runs (150 to 165 atoms): 96 to 1,023 s each on 16 vCPUs (AMD EPYC, Intel Xeon).", "a search for a fragment's poses with the learned potential PET-MAD (135 atoms): 2,460 s on 16 vCPUs (AMD EPYC).", "a search for a fragment's poses among spectators with the learned potential PET-MAD (165 atoms): 2,240 s on 16 vCPUs (Intel Xeon).", "a search for spectators' places around a held fragment with the learned potential PET-MAD (165 atoms): 334 s on 16 vCPUs (AMD EPYC).", "r²SCAN+rVV10 single point on a slab in our DFT code, with a search for lower electronic states, 4 runs (150 to 165 atoms): 335 to 1,089 s each on 16 vCPUs (AMD EPYC, Intel Xeon).", "optB88-vdW single point on a slab in our DFT code, with a search for lower electronic states, 4 runs (150 to 165 atoms): 116 to 381 s each on 16 vCPUs (AMD EPYC, Intel Xeon).", "RPBE single point on a slab in our DFT code, with a search for lower electronic states, 4 runs (150 to 165 atoms): 78 to 127 s each on 16 vCPUs (AMD EPYC, Intel Xeon).", "rev-vdW-DF2 force constants of an adsorbate by finite differences in our DFT code, 3 runs (165 atoms): 2,326 to 2,917 s each on 16 vCPUs (AMD EPYC, Intel Xeon).", "rev-vdW-DF2 relaxation with a molecule's height held in our DFT code, with the learned potential PET-MAD choosing the steps, 2 runs (165 atoms): 565 to 1,059 s each on 16 vCPUs (AMD EPYC)."]}